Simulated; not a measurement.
{"formula": "Ba2Au5Ga5", "space_group": "Amm2", "property": "electric field gradients and quadrupole couplings", "method": {"name": "r²SCAN", "program": "dft", "known_error": "These runs use's own PAW data, which differ from the ground state's."}, "notes": ["The gradients are for atoms at rest. Vzz is the tensor's principal value of largest size. A coupling is the size of eQVzz/h, for the isotope's tabulated quadrupole moment Q (Stone, IAEA, INDC(NDS)-0833, 2021). A site's number counts its element's sites in the structure's order.", "Spin–orbit coupling is left out, which can move the gradients at and beside Au. In our tests it moved some heavy elements' by next to nothing, and Bi's in Bi₂Se₃ by over half."], "caution": "Some of these results are doubtful; see the notes after them.", "structure": {"cell": {"a": 5.666, "b": 10.836, "c": 8.483}, "sites": [["Ba", "2a", 0, 0, 0], ["Ba", "2b", 0.5, 0, 0.345], ["Au", "2a", 0, 0, 0.5971], ["Au", "4d", 0, 0.1901, 0.3678], ["Au", "4e", 0.5, 0.1865, 0.9502], ["Ga", "2b", 0.5, 0, 0.7579], ["Ga", "8f", 0.2497, 0.2014, 0.6586]], "relaxed_in": "r²SCAN", "starting_structure": "a calculated one, made by putting other elements into a structure from the Materials Project or the Crystallography Open Database and relaxing it with the learned potential PET-OMat"}, "values": {"sites": {"Ba1": {"Vzz_1e21_V_per_m2": 4.83, "asymmetry": 0.74, "isotope": "137Ba", "quadrupole_coupling_size_MHz": 27.5, "highest_NQR_line_MHz": 15.0}, "Ba2": {"Vzz_1e21_V_per_m2": 5.71, "asymmetry": 0.55, "isotope": "137Ba", "quadrupole_coupling_size_MHz": 32.6, "highest_NQR_line_MHz": 17.1}, "Au1": {"Vzz_1e21_V_per_m2": -10.3, "asymmetry": 0.51, "Vzz_axis": "along b", "isotope": "197Au", "quadrupole_coupling_size_MHz": 136, "highest_NQR_line_MHz": 70.9}, "Au2": {"Vzz_1e21_V_per_m2": 23.5, "asymmetry": 0.94, "Vzz_axis": "at 87° to its shortest bond (to Ga)", "isotope": "197Au", "quadrupole_coupling_size_MHz": 311, "highest_NQR_line_MHz": 177}, "Au3": {"Vzz_1e21_V_per_m2": -21.4, "asymmetry": 0.85, "Vzz_axis": "at 34° to its shortest bond (to Ga)", "isotope": "197Au", "quadrupole_coupling_size_MHz": 282, "highest_NQR_line_MHz": 157}, "Ga1": {"Vzz_1e21_V_per_m2": 6.52, "asymmetry": 0.18, "isotope": "69Ga", "quadrupole_coupling_size_MHz": 26.9, "highest_NQR_line_MHz": 13.5}, "Ga2": {"Vzz_1e21_V_per_m2": 5.78, "asymmetry": 0.58, "isotope": "69Ga", "quadrupole_coupling_size_MHz": 23.9, "highest_NQR_line_MHz": 12.6}}}, "ground_state": {"method": "r²SCAN", "program": "dft", "energy_above_hull_meV_per_atom": 2, "magnetic_order": "none"}, "notes_on_the_results": {"notes": ["By Löwdin's projections in the DFT code, Au1's d orbitals hold 9.59 electrons, and dxy + dx²−y² − (dxz + dyz)/2 − dz² is +0.09, with z along the axis of Vzz; Au2's d orbitals hold 9.63 electrons, and dxy + dx²−y² − (dxz + dyz)/2 − dz² is −0.09, with z along the axis of Vzz; Au3's d orbitals hold 9.60 electrons, and dxy + dx²−y² − (dxz + dyz)/2 − dz² is +0.09, with z along the axis of Vzz. These counts move charge from anions to cations, so they compare only between sites with like neighbours, and to about 0.03 electron. A positive imbalance makes Vzz more positive, but uneven p orbitals, which aren't counted, often outweigh it.", "The gradient at Au1, Au2 and Au3 is less sure than the known error says. Those of linear gold(I) were 11 to 38% too small, and those of square-planar gold(III) up to 1.9 mm/s off, most of all where the measured one is near zero.", "At Ba1, Ba2, Ga1 and Ga2, a coarser mesh of k-points may change the gradient by up to a quarter, or by 0.04 × 10²¹ V/m² where it is small.", "Where the asymmetry is near 1, Vzz's sign and axis say little."]}, "run_times": {"this_property": ["r²SCAN single point with electric field gradients (12 atoms, 720 k-points): 2.9 min on 4 vCPUs (Intel Xeon).", "r²SCAN single point with electric field gradients on a coarser k-mesh as a check (12 atoms, 360 k-points): 73 s on 4 vCPUs (Intel Xeon).", "r²SCAN single point (12 atoms, 360 k-points): 39 s on 16 vCPUs (AMD EPYC).", "Together these used 27 vCPU-minutes."]}}